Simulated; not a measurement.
{"formula": "Sc2NiS", "space_group": "Cmcm", "property": "orbital make-up of the electronic states", "method": {"name": "r²SCAN, with Löwdin's projections of the states", "program": "our DFT code", "known_error": "In our tests on 61 crystals, our DFT code and VASP agreed within 0.05 eV on a centre and 1 point on a share nine times in ten, but another choice of orbitals often changes a share by 10 to 60% of itself, and typically moves a centre by 0.1 eV, or by 0.3 for an early metal's d and 0.7 for a metal's p."}, "notes": ["Our DFT code projects the states on free atoms' orbitals, made orthogonal by Löwdin's method, and our own script averages over energy, so counts and shares are approximate.", "A shell's centre is the mean energy of the middle 80% of its filled states, over all its element's atoms, and its marks are the means around their 10% and 90% points. Its count includes its share of the bonds, so a formally empty shell has one too.", "Energies are from the Fermi level, and states are counted down to −12 eV, or −17 for Sc 3d and S 3p. A shell may have gaps between its marks, so its centre is a mean and needn't be a level. Weight in a distant band can pull a mark far out, and the centre too.", "Densities of states are of both spins, and are converged to about 5%, except beside narrow peaks and in dips. Those at the Fermi level are averaged over about 0.1 eV, so beside a steep edge they take in its tail.", "The rest of the states lies in shells that aren't named, such as most elements' outer s, or in no orbital, as between the atoms. Most metals' empty p shells aren't projected on, so their neighbours' counts and shares take in part of that weight.", "The d shell of Sc is wide enough to take in part of the neighbours' states, so its weight in the filled states and at the Fermi level can be too high."], "structure": {"cell": {"a": 3.577, "b": 20.575, "c": 3.734}, "sites": [["Sc", "4c", 0, 0.0662, 0.25], ["Sc", "4c", 0, 0.3191, 0.25], ["Ni", "4c", 0, 0.4619, 0.25], ["S", "4c", 0, 0.192, 0.25]], "relaxed_in": "r²SCAN", "starting_structure": "a calculated one from the Alexandria database"}, "values": {"filled_shells": {"Sc 3d": {"electrons_per_atom": 1.9, "centre_eV": -2.52, "lower_mark_eV": -6.9, "upper_mark_eV": -0.2}, "Ni 3d": {"electrons_per_atom": 8.9, "centre_eV": -2.03, "lower_mark_eV": -2.9, "upper_mark_eV": -1.1}, "S 3p": {"electrons_per_atom": 4.8, "centre_eV": -5.31, "lower_mark_eV": -6.7, "upper_mark_eV": -4.0}}, "states_at_the_fermi_level_per_eV_per_atom": 0.79, "mean_states_per_eV_per_atom_in_ranges_from_the_fermi_level": {"−1.5 to 0 eV": 0.74, "−0.3 to 0 eV": 0.71, "0 to 0.3 eV": 0.72, "0 to 1.5 eV": 0.81}, "shares_at_the_fermi_level_percent": {"Sc 3d": 60, "Ni 3d": 19, "S 3p": 2, "the rest": 19}, "states_at_the_fermi_level_per_eV_per_atom_of_its_element": {"Sc 3d": 0.94, "Ni 3d": 0.6, "S 3p": 0.063}}, "ground_state": {"method": "r²SCAN", "program": "our DFT code", "energy_above_hull_meV_per_atom": 24, "magnetic_order": "none"}, "notes_on_the_results": {"notes": ["Within 1.5 eV of the Fermi level the density of states, per eV and atom and averaged over about 0.1 eV, is highest (2.24) at the lower end of that range. Within 1.5 eV of the Fermi level it is lowest (0.21) at −0.95 eV."]}, "run_times": {"this_property": ["Our DFT code, r²SCAN single point with density of states (8 atoms, 10×10×10 k-mesh, 6,498-point k-mesh for the density of states): 44 s on 16 vCPUs (AMD EPYC)."]}}